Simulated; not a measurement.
{"formula": "La4IrPt", "space_group": "C2/c", "property": "plasma frequency and Fermi velocity", "method": {"name": "r²SCAN", "program": "The DFT code and BoltzTraP2 26.3.1", "known_error": "In our tests on 28 metals, its plasma frequencies missed the measured ones by 13% in the median and were mostly too high, most of all in the magnets Fe and FeSn, at 1.7 and 2.6 times the measured."}, "notes": ["BoltzTraP2 interpolated the bands from 3315 irreducible k-points. The sums over the Fermi surface are at 300 K, without spin–orbit coupling. The plasma frequency is Drude's, unscreened. All electrons are taken to have one mean free path λ, which isn't calculated. Correlations that make electrons heavier are left out."], "caution": "The crystal's structure or ground state is in some doubt; see the notes after the results.", "structure": {"cell": {"a": 8.673, "b": 15.168, "c": 7.261, "beta": 126.47}, "sites": [["La", "8f", 0.2279, 0.2132, 0.2284], ["La", "8f", 0.246, 0.0359, 0.7497], ["Ir", "4e", 0, 0.0942, 0.25], ["Pt", "4e", 0, 0.5984, 0.25]], "relaxed_in": "r²SCAN", "starting_structure": "a calculated one from the Alexandria database"}, "values": {"plasma_frequency_eV": 2.78, "rms_fermi_velocity_1e5_m_per_s": 3.09, "resistivity_times_mean_free_path_1e-16_ohm_m2": 21.0, "lowest_plasma_frequency_eV": 2.44, "highest_plasma_frequency_eV": 3.04, "resistivity_times_mean_free_path_along_best_axis_1e-16_ohm_m2": 17.3, "resistivity_times_mean_free_path_along_worst_axis_1e-16_ohm_m2": 28.4}, "ground_state": {"method": "r²SCAN", "program": "dft", "energy_above_hull_meV_per_atom": 45, "magnetic_order": "none"}, "notes_on_the_results": {"notes": ["The plasma frequency is 3.04 eV at 17° from the normal to the ab plane, 2.82 at 17° from a and 2.44 along b, with a root mean square of 2.78. On their own k-mesh, these sums have 0.99 states per eV and atom at the Fermi level.", "The resistivity times λ is 17.3 × 10⁻¹⁶ Ω m² at 8° from the normal to the ab plane, 19.9 at 8° from a and 28.4 along b, with a harmonic mean of 21.0.", "The remaining notes are on the crystal's structure and ground state.", "Another structure of this formula, one from Alexandria in space group P2/m, lies 25 meV per atom below the crystal."]}, "run_times": {"this_property": ["r²SCAN single point with band energies, 12 runs (12 atoms, 128 k-points): from 19 s (bands at 64 k-points) to 2.3 min (bands at 1,105 k-points) on 16 vCPUs, summing to 14 min.", "BoltzTraP2, band interpolation and Boltzmann transport, 4 runs (12 atoms, 9 bands): from 4 s (64 irreducible k-points) to 7 s (1,264 irreducible k-points) on 4 vCPUs (Intel Xeon), summing to 20 s.", "BoltzTraP2, band interpolation and Boltzmann transport (12 atoms, 9 bands, 3,315 irreducible k-points): 32 s on 32 vCPUs (AMD EPYC).", "Together these used 4.1 vCPU-hours."]}}